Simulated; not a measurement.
{"formula": "Ca3Au4In2Ga2", "space_group": "P-3m1", "property": "Bader charges", "method": {"name": "r²SCAN, with Bader's analysis of the density", "program": "our DFT code", "known_error": "In our tests on over 100 crystals, our DFT code's and VASP's mean charges of an element differed by 0.01 e in the median, and by about 0.3 e at most, in perchlorates, where our DFT code's match a calculation with all the electrons."}, "notes": ["A Bader charge is not an oxidation state: in a salt it's usually smaller, and in an alloy it also counts how the atoms share the space.", "Our own script averages the atoms' charges, and gives any maximum of the density on a bond between two like atoms of a non-metal or metalloid to those atoms.", "Electrons between the atoms, as in an electride, count as an atom's unless the density has a maximum there.", "The values leave out spin–orbit coupling."], "structure": {"cell": {"a": 4.614, "c": 13.594}, "sites": [["Ca", "1a", 0, 0, 0], ["Ca", "2c", 0, 0, 0.2637], ["Au", "2d", "1/3", "2/3", 0.1312], ["Au", "2d", "1/3", "2/3", 0.6365], ["In", "2d", "1/3", "2/3", 0.4308], ["Ga", "2d", "1/3", "2/3", 0.8547]], "relaxed_in": "r²SCAN", "starting_structure": "a calculated one from the Alexandria database"}, "values": {"mean_charges_e": {"Ca": 1.42, "Au": -1.25, "In": 0.41, "Ga": -0.03}, "mean_basin_volumes_Å3": {"Ca": 13.6, "Au": 30.4, "In": 23.9, "Ga": 20.1}}, "ground_state": {"method": "r²SCAN", "program": "our DFT code", "energy_above_hull_meV_per_atom": 35, "magnetic_order": "none"}, "run_times": {"this_property": ["Our DFT code, r²SCAN single point with Bader charges (11 atoms, 432 k-points): 34 s on 4 vCPUs (AMD EPYC)."]}}